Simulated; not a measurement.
{"formula": "NdFeSi2", "space_group": "Cmcm", "property": "electric field gradients and quadrupole couplings", "method": {"name": "r²SCAN", "program": "our DFT code", "known_error": "In our tests on 74 crystals, none a known magnet or with a U, 83 quadrupole couplings lay typically 10% from the measured ones, but small ones can be far off, and in four salts with nearly degenerate d orbitals Fe's Mössbauer splittings were mostly 1.6 to 3 times too large."}, "notes": ["The gradients are for atoms at rest. Vzz is the tensor's principal value of largest size. A site's number counts its element's sites in the structure's order.", "The gradients are those of the magnetic state, whose order, uneven filling of the orbitals or slight distortion can give a site a gradient or an asymmetry that the structure's symmetry forbids. Where it makes a site's atoms differ, the largest is given.", "In our tests on five metals of lanthanides with 4f in the core, each relaxed in both codes, our DFT code's and VASP's gradients at atoms other than the lanthanide and Pt differed by up to a quarter, and small ones and their asymmetries by more.", "The remaining notes are on the crystal's structure and ground state.", "A real form can lie above another if it is made at high pressure or temperature. DFT can also misrank two forms, as r²SCAN puts rutile above anatase, and hcp Co above bcc.", "Nd is calculated as trivalent, with its 4f electrons held in the core, so their moment and levels are left out. Its PAW file is pslibrary's, regenerated with an added f projector that was set by agreement with VASP.", "r²SCAN puts the magnetic metals Cr, Fe and Co too low in energy beside many of their compounds, so one that has been made can seem unstable, most of all where that element is among its competing phases.", "r²SCAN can give a metal moments that are too large, or that the real one lacks, and can choose the wrong order."], "caution": "Some of these results are doubtful; see the notes after them.", "values": {"sites": {"Nd": {"Vzz_1e21_V_per_m2": null}, "Fe": {"Vzz_1e21_V_per_m2": -1.15, "asymmetry": 0.38, "Vzz_axis": "at 30° to its shortest bond (to Si)"}, "Si1": {"Vzz_1e21_V_per_m2": 4.25, "asymmetry": 0.27}, "Si2": {"Vzz_1e21_V_per_m2": -2.54, "asymmetry": 0.47}}}, "structure": {"cell": {"a": 4.12, "b": 17.057, "c": 4.04}, "sites": [["Nd", "4c", 0, 0.1042, 0.25], ["Fe", "4c", 0, 0.7495, 0.25], ["Si", "4c", 0, 0.318, 0.25], ["Si", "4c", 0, 0.4633, 0.25]], "relaxed_in": "r²SCAN", "starting_structure": "a measured one from the Crystallography Open Database"}, "ground_state": {"method": "r²SCAN", "program": "our DFT code", "energy_above_hull_meV_per_atom": 6, "magnetic_order_without_4f_moments": "antiferromagnetic"}, "notes_on_the_results": {"notes": ["In 10²¹ V/m², Vzz comes out as −3.07 (asymmetry 0.83) at Nd. That isn't given as a value, since the 4f electrons are frozen as a round shell, which leaves out their own gradient.", "By Löwdin's projections, Fe's d orbitals hold 6.86 electrons, and dxy + dx²−y² − (dxz + dyz)/2 − dz² is −0.03, with z along the axis of Vzz. These counts move charge from anions to cations, so they compare only between sites with like neighbours, and to about 0.03 electron. A positive imbalance makes Vzz more positive, but uneven p orbitals, which aren't counted, often outweigh it.", "At Si1 and Si2, a coarser mesh of k-points may change the gradient by up to a quarter, or by 0.04 × 10²¹ V/m² where it is small.", "Where the asymmetry is near 1, Vzz's sign and axis say little.", "The remaining notes are on the crystal's structure and ground state.", "The crystal lies 6 meV per atom above another structure of this formula, one built by analogy with a form of SmFeSi₂, in space group P2_1/m.", "In its magnetic order, a distortion strains the crystal by up to 0.9%, which is averaged out in the structure that is given."]}, "run_times": {"this_property": ["Our DFT code, r²SCAN single point with electric field gradients, 2 runs (16 atoms, spin-polarised): 82 s (350 k-points) and 3.4 min (726 k-points) on 16 vCPUs (AMD EPYC).", "Our DFT code, r²SCAN single point (16 atoms, 350 k-points, spin-polarised): 1.9 min on 16 vCPUs (AMD EPYC).", "Together these used 1.8 vCPU-hours."]}}